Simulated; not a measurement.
{"formula": "CuFeSe2", "space_group": "P-42m", "property": "a calculation that gave no result", "of": "a U for most anions' p and metals' d shells, and the gap", "method": {"name": "ACBN0, starting from the crystal as relaxed in r²SCAN", "program": "The DFT code for the ground state", "in_general": "ACBN0 gives most anions' p shells and most metals' filled or filling d shells a U, from their Hartree–Fock energy, self-consistently in PBEsol without spin–orbit coupling. Its orbitals aren't orthogonalised, which can change gaps by 1 eV. A magnet starts from its ground state's order, and its orbitals' states aren't searched. On 67 crystals, four magnetic, our tests missed measured gaps by 0.5 eV on average, and by up to 2.4. Our own scripts read the gaps from them.", "caveats": ["X-rays barely tell Cu from Fe. Here Fe is on two sites in equal numbers, as Mössbauer spectra show. The structure was published in P-42c, but lies within 0.1 Å of one in P-42m with half the cell."]}, "notes": ["Its times may leave out other runs that it had begun."], "structure": {"cell": {"a": 5.54, "c": 5.595}, "sites": [["Cu", "2e", 0.5, 0, 0], ["Fe", "1a", 0, 0, 0], ["Fe", "1c", 0, 0, 0.5], ["Se", "4n", 0.2474, 0.2474, 0.2536]], "relaxed_in": "r²SCAN", "starting_structure": "a guess, made by exchanging Cu and Fe in an entry of the Crystallography Open Database"}, "notes_on_the_results": {"notes": ["For this cell Octopus would need more memory than a run is given here."]}}